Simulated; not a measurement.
{"formula": "Pt2Al3", "space_group": "P-3m1", "property": "vacancy", "of": {"defect": "Pt vacancy", "charge": 0}, "method": {"name": "r²SCAN supercell, relaxed in a fixed cell", "program": "dft", "known_error": "In 25 pure metals the vacancy's energy was 0.3 eV from the measured one on average and up to 1.1 eV off; no alloy or metallic compound was checked, and of magnetic compounds only two oxides, whose O vacancies were 0.3 and 0.9 eV too high."}, "notes": ["It is in a supercell of 60 atoms that repeats every 9.9 Å.", "In the compound the chemical potential of Pt is at most its element's, and wherever it is lower, the vacancy costs less by as much.", "The values leave out spin–orbit coupling."], "caution": "The crystal's structure or ground state is in some doubt; see the notes after the results.", "values": {"formation_energy_with_its_atom_put_in_its_element_eV": 3.35, "the_same_with_no_atom_moved_eV": 3.54, "element_as": "fcc Pt (space group Fm-3m)", "change_of_net_moment_muB": 0.0}, "structure": {"cell": {"a": 4.208, "c": 5.196}, "sites": [["Pt", "2d", "1/3", "2/3", 0.1661], ["Al", "1a", 0, 0, 0], ["Al", "2d", "1/3", "2/3", 0.647]], "relaxed_in": "r²SCAN", "starting_structure": "a calculated one from the Materials Project"}, "ground_state": {"method": "r²SCAN", "program": "dft", "energy_above_hull_meV_per_atom": 0, "magnetic_order": "none"}, "notes_on_the_results": {"notes": ["Relaxing moves the nearest atoms: 8 Al by between 0.07 Å inwards and 0.04 Å outwards; 3 Pt by 0.03 Å inwards on average.", "A learned potential (PET-OMat) gave DFT its first guess, and found no other low minimum by pushing the atoms around this vacancy.", "The remaining notes are on the crystal's structure and ground state.", "Learned potentials relaxed some other structures of this formula and put them higher, and DFT didn't calculate them, so one may still be lower."]}, "run_times": {"this_property": ["The learned potential PET-OMat, relaxations of a supercell with a vacancy (59 atoms, 1 defect position): 54 s on 16 vCPUs (AMD EPYC).", "r²SCAN relaxation in a fixed cell, 2 runs (3×3×3 k-mesh, 3 steps): 58 s (60 atoms) and 2.6 min (59 atoms) on 16 vCPUs (AMD EPYC).", "r²SCAN single point, 4 runs (59 atoms): from 22 s (3×3×3 k-mesh) to 3.4 min (160 k-points) on 16 vCPUs (AMD EPYC), summing to 6.0 min.", "r²SCAN single point, 2 runs (5 atoms): 2 s (324 k-points) and 18 s (1,920 k-points) on 4 vCPUs (AMD EPYC).", "Together these used 2.8 vCPU-hours.", "Its runs, timed or not, include those on the perfect crystal, but not any shared ones behind its element's energy."]}}